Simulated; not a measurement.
{"formula": "Pb3O4", "space_group": "Pbam", "property": "refractive index and optical absorption", "method": {"name": "r²SCAN by independent particles, moved to HSE06's gap, without excitons, local fields, phonons or spin–orbit coupling", "program": "dft", "known_error": "In our tests on 54 crystals with direct gaps over 1.2 eV, it missed the refractive index measured below the gap by 3% on average, while Abbe numbers were about a quarter too high, and absorption near the edge was often only half the measured."}, "notes": ["If p, d or f levels of Pb form a band edge, spin–orbit coupling mixes them, which can brighten a weak or forbidden transition, though not one that parity forbids, and can shrink the spread between polarisations.", "The onsets share the error of HSE06's gap. In our tests on 150 semiconductors to which it gave 1 to 4 eV, HSE06 missed the measured gap by 0.3 eV on average, and was up to about 1 eV too narrow in ionic ones.", "Coordinates of k are in the reciprocal axes of the conventional cell.", "The remaining notes are on the crystal's structure and ground state.", "The gap in r²SCAN is typically 20 to 30% too narrow, by our tests."], "caution": "Some of these results are doubtful; see the notes after them.", "structure": {"cell": {"a": 6.952, "b": 9.948, "c": 3.449}, "sites": [["Pb", "2a", 0, 0, 0], ["Pb", "4h", 0.0071, 0.3099, 0.5], ["O", "4g", 0.1495, 0.1906, 0], ["O", "4h", 0.1559, 0.9078, 0.5]], "relaxed_in": "r²SCAN", "starting_structure": "a calculated one from the Materials Project"}, "values": {"refractive_index_at_long_wavelengths": 2.38, "electronic_permittivity": 5.68, "refractive_index_at_589_nm": 2.55, "refractive_index_at_589_nm_by_polarisation": {"along a": 2.47, "along b": 2.59, "along c": 2.57}, "birefringence_at_long_wavelengths": 0.116, "birefringence_at_589_nm": 0.122, "abbe_number": null, "onset_of_direct_absorption_at_1_per_μm_eV": 2.59, "onset_above_band_gap_eV": 0.72, "onset_of_direct_absorption_at_10_per_μm_eV": 3.35, "direct_absorption_at_589_nm_per_μm": 0, "efficiency_of_an_ideal_solar_cell_0.5_μm_thick_by_direct_absorption_percent": 7.0}, "measured": ["Measured on Pb3O4 (P42/mbc): refractive index 2.5.", "Measured on Pb3O4 (minium, P42/mbc): refractive index 2.42 (at 589 nm, in the basal plane).", "Measured on Pb3O4 (minium, P42/mbc): refractive index 2.41 (at 589 nm, along c).", "Measured on Pb3O4 (minium): refractive index 2.42 (at 589 nm, single listed value).", "Measured on Pb3O4 (P42/mbc): refractive index 2.42 (at 671 nm, mineralogical index in lithium light).", "Measured on Pb3O4 (tetragonal, P42/mbc): size of the birefringence 0.01 (at 589 nm)."], "ground_state": {"method": "r²SCAN", "program": "dft", "energy_above_hull_meV_per_atom": 35, "magnetic_order": "none"}, "notes_on_the_results": {"notes": ["Every transition is moved up by 0.67 eV, which makes the least direct gap 2.57 eV, as in HSE06. The band gap in HSE06 is 1.87 eV, and without phonons nothing is absorbed between the two.", "The transition across r²SCAN's least direct gap, at a point near k = (0.33, 0, 0), is weak: its Kane energy 2|p|²/m is 0.37 eV, as a mean over polarisations (0.00 along a, 1.1 along b and 0.00 along c). The first transition at that point whose mean Kane energy is 1 eV or more lies 1.19 eV higher.", "Some polarisation reaches 1 per μm at 2.57 eV, and at 3.09 eV all of them do, a spread of 0.52 eV. By axis, it is first reached at 2.82 eV along a, 2.57 eV along b and 3.09 eV along c.", "Up to 10 eV, the mean ε₂, smoothed, has peaks of 5.2 at 5.1 eV, 7.8 at 6.9 eV and 5.8 at 8.2 eV.", "The mean index rises by 0.2098 from 656 to 486 nm, for an Abbe number of 7.4, which doesn't count, since the crystal absorbs at or near those wavelengths.", "Sunlight (AM1.5G) offers 17.7 mA/cm² above the band gap of 1.87 eV, of which a film 500 nm thick on a mirror, with no reflection at its front, absorbs 5.0. With only the radiative loss of a perfect absorber with that gap, a film's efficiency would be 7.0%. That counts only direct absorption. With so indirect a gap a real film also absorbs with a phonon's help, as silicon does, and could be far more efficient.", "Spin–orbit coupling, which is left out, narrows the band gap by 0.05 eV, but hardly changes the least direct one.", "The remaining notes are on the crystal's structure and ground state.", "The crystal lies 35 meV per atom above another structure of this formula, a measured one (COD 9012124) in space group P4_2/mbc."]}, "run_times": {"this_property": ["HSE06 single point with band energies (14 atoms, 72 k-points, bands at 1 k-point): 98 s on 16 vCPUs (Intel Xeon).", "r²SCAN single point with independent-particle optics, 2 runs (14 atoms, 72 k-points): 14 s (1 k-point for the optics, 22 empty bands) and 7.8 min (49 empty bands) on 4 vCPUs.", "Together these used 58 vCPU-minutes."]}}